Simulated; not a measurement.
{"formula": "Cr4SnGeN2", "space_group": "P-6m2", "property": "band gap", "method": {"name": "HSE06, without phonons or spin–orbit coupling", "program": "dft", "known_error": "In our tests HSE06 left no gap in two magnets that are measured to have one of about 1 eV or more."}, "notes": ["The calculation keeps the crystal's symmetry, so it could miss a gap that needs orbitals or charges to order, or atoms to pair.", "The remaining notes are on the crystal's structure and ground state.", "r²SCAN can give a metal moments that are too large, or that the real one lacks, and can choose the wrong order.", "r²SCAN's large moments on Cr made several metals' volumes over 5% too large in our tests.", "r²SCAN puts the magnetic metals Cr, Fe and Co too low in energy beside many of their compounds, so this crystal's energy above the hull may be too high."], "structure": {"cell": {"a": 3.061, "c": 12.484}, "sites": [["Cr", "2g", 0, 0, 0.3441], ["Cr", "2h", "1/3", "2/3", 0.1801], ["Sn", "1a", 0, 0, 0], ["Ge", "1d", "1/3", "2/3", 0.5], ["N", "2i", "2/3", "1/3", 0.2533]], "relaxed_in": "r²SCAN", "starting_structure": "a calculated one from the Open Quantum Materials Database"}, "values": {"band_gap_eV": 0.0}, "ground_state": {"method": "r²SCAN", "program": "dft", "energy_above_hull_meV_per_atom": 120, "band_gap_eV": 0.0, "band_gap_with_spin_orbit_eV": 0.0, "magnetic_order": "antiferromagnetic"}, "run_times": {"this_property": ["HSE06 single point with band energies (8 atoms, 243 k-points, bands at 4 k-points, spin-polarised): 70 s on 16 vCPUs (AMD EPYC).", "PBEsol+U single point, 6 runs (8 atoms, 50 k-points, spin-polarised): 8 to 38 s each on 4 vCPUs (Intel Xeon), summing to 2.3 min.", "PBEsol+U search for the lowest filling of the orbitals (8 atoms, 50 k-points, spin-polarised, light settings): 30 s on 4 vCPUs (Intel Xeon).", "HSE06 single point (8 atoms, 243 k-points, spin-polarised): 40 s on 16 vCPUs (AMD EPYC).", "Together these used 41 vCPU-minutes."]}}